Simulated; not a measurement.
{"formula": "C18H10Cl2N2O4", "space_group": "P2_1/c", "property": "orbital make-up of the electronic states", "method": {"name": "r²SCAN+rVV10, with Löwdin's projections of the states", "program": "our DFT code", "known_error": "In our tests on 61 crystals, our DFT code and VASP agreed within 0.05 eV on a centre and 1 point on a share nine times in ten, but another choice of orbitals often changes a share by 10 to 60% of itself, and typically moves a centre by 0.1 eV, or by 0.3 for an early metal's d and 0.7 for a metal's p."}, "notes": ["Our DFT code projects the states on free atoms' orbitals, made orthogonal by Löwdin's method, and our own script averages over energy, so counts and shares are approximate.", "A shell's centre is the mean energy of the middle 80% of its filled states, over all its element's atoms, and its marks are the means around their 10% and 90% points. Its count includes its share of the bonds, so a formally empty shell has one too.", "Energies are from the valence-band top, and states are counted down to −12 eV. A shell may have gaps between its marks, so its centre is a mean and needn't be a level. Weight in a distant band can pull a mark far out, and the centre too.", "The shares of the highest filled and the lowest empty state are means over any states that are degenerate with them. Those within 0.3 eV can differ, since a flatter band nearby can outweigh that state.", "The rest of the states lies in shells that aren't named, such as most elements' outer s, or in no orbital, as between the atoms."], "caution": "Some of these results are doubtful; see the notes after them.", "values": {"filled_shells": {"C 2p": {"electrons_per_atom": 2.6, "centre_eV": -5.19, "lower_mark_eV": -9.7, "upper_mark_eV": -1.0}, "H 1s": {"electrons_per_atom": 0.6, "centre_eV": -5.97, "lower_mark_eV": -10.1, "upper_mark_eV": -3.2}, "O 2p": {"electrons_per_atom": 4.5, "centre_eV": -4.48, "lower_mark_eV": -9.0, "upper_mark_eV": -1.2}, "N 2p": {"electrons_per_atom": 3.5, "centre_eV": -4.45, "lower_mark_eV": -9.8, "upper_mark_eV": -1.0}, "Cl 3p": {"electrons_per_atom": 5.0, "centre_eV": -3.38, "lower_mark_eV": -6.5, "upper_mark_eV": -1.4}}, "shares_within_0.3_eV_of_the_valence_band_top_percent": {"C 2p": 66, "Cl 3p": 14, "O 2p": 11, "N 2p": 7, "the rest": 1}, "shares_within_0.3_eV_of_the_conduction_band_bottom_percent": {"C 2p": 54, "O 2p": 43, "Cl 3p": 1, "the rest": 2}, "shares_of_the_highest_filled_state_percent": {"C 2p": 83, "N 2p": 13, "Cl 3p": 2, "O 2p": 2, "the rest": 1}, "shares_of_the_lowest_empty_state_percent": {"C 2p": 54, "O 2p": 43, "Cl 3p": 1, "the rest": 2}}, "structure": {"cell": {"a": 12.197, "b": 3.72, "c": 17.51, "beta": 114.03}, "sites": [["C", "4e", 0.0104, 0.1621, 0.4338], ["C", "4e", 0.0149, 0.1682, 0.8626], ["C", "4e", 0.0868, 0.6466, 0.7096], ["C", "4e", 0.1028, 0.5244, 0.0708], ["C", "4e", 0.1972, 0.7105, 0.2147], ["C", "4e", 0.2059, 0.553, 0.147], ["C", "4e", 0.3902, 0.1835, 0.9466], ["C", "4e", 0.4076, 0.0218, 0.0301], ["C", "4e", 0.4874, 0.1446, 0.9205], ["H", "4e", 0.0844, 0.5185, 0.7644], ["H", "4e", 0.1004, 0.0631, 0.8674], ["H", "4e", 0.2447, 0.1872, 0.0176], ["H", "4e", 0.2752, 0.7685, 0.7733], ["H", "4e", 0.2901, 0.0541, 0.6503], ["O", "4e", 0.2958, 0.1589, 0.4067], ["O", "4e", 0.3201, 0.0458, 0.0539], ["N", "4e", 0.1104, 0.1334, 0.5042], ["Cl", "4e", 0.4694, 0.1862, 0.3248]], "relaxed_in": "r²SCAN+rVV10", "starting_structure": "a measured one from the Crystallography Open Database"}, "ground_state": {"method": "r²SCAN+rVV10", "program": "our DFT code", "energy_above_hull_meV_per_atom": 317, "magnetic_order": "none"}, "notes_on_the_results": {"notes": ["What a shell has below the lowest energy that is counted, as in the 2s bands of N, O and F, is left out, so its count can be short. That limit may run through a band here, so the marks and centres of H 1s may depend on it.", "The remaining notes are on the crystal's structure and ground state.", "Its volume ends 6% smaller than in the measured structure from which it began. The calculation leaves out thermal and zero-point expansion.", "In our tests on crystals of molecules, so narrow a gap in r²SCAN+rVV10 was typically 25 to 40% narrower than HSE06's, which may itself be too narrow."]}, "run_times": {"this_property": ["Our DFT code, r²SCAN+rVV10 single point with density of states (72 atoms, 63 k-points, 300-point k-mesh for the density of states): 1.9 min on 16 vCPUs (AMD EPYC)."]}}